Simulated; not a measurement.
{"formula": "Cs2Hg3S4", "space_group": "Ibam", "property": "the gap and the moments in a hybrid functional", "method": {"name": "a hybrid functional, starting from the crystal as relaxed in r²SCAN+rVV10", "program": "dft", "settings": {"hybrid": "PBE0"}, "run_in": "PBE0", "as_run": ["The DFT code calculated the crystal as relaxed in r²SCAN+rVV10, with no atom moved, in PBE0, which has 25% exact exchange at every range, with the rest of exchange and correlation from PBE."], "in_general": "Bands and any moments are made self-consistent in the hybrid from the ground state's magnetic order, with atoms held and without spin–orbit coupling. The less a crystal screens, the more exact exchange it needs. In our tests against 125 nonmagnetic solids' measured gaps, HSE06 was mostly nearer where PBE0 gave under 5 eV, which averaged 0.5 too wide. PBE0 was nearer above. Beyond 6.5 eV both fell short. The DFT code gives the levels and the moments, and our own scripts find the band edges among them."}, "notes": ["The DFT code calculated the crystal as relaxed in r²SCAN+rVV10, with no atom moved, in PBE0, which has 25% exact exchange at every range, with the rest of exchange and correlation from PBE."], "structure": {"cell": {"a": 6.252, "b": 11.627, "c": 14.379}, "sites": [["Cs", "8j", 0.2407, 0.3799, 0], ["Hg", "4a", 0, 0, 0.25], ["Hg", "8g", 0, 0.3431, 0.25], ["S", "16k", 0.2215, 0.1326, 0.1414]], "relaxed_in": "r²SCAN+rVV10", "starting_structure": "a measured one from the Crystallography Open Database"}, "values": {"band_gap_by_PBE0_in_eV": 3.58}, "notes_on_the_results": {"notes": ["Band gap (PBE0): 3.58 eV, direct, at Γ. The valence bands are as high at a point near k = (0.2, 0, 0), to within 0.01 eV. r²SCAN+rVV10's own gap is 2.26 eV, and direct. Here k is in the reciprocal axes of the conventional cell."]}, "run_times": {"this_calculation": ["PBE0 single point with band energies (18 atoms, 24 k-points, bands at 3 k-points): 55 s on 32 vCPUs (AMD EPYC)."]}}